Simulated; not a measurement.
{"film": "amorphous Ga–Zn oxide (Ga:Zn = 1:5)", "defect": "one H in an oxygen vacancy", "method": "Plane-wave PAW DFT in VASP 6.6.1, with the potentials In_d, Ga_d_GW, Zn, O and H, at 450 eV, in a periodic amorphous cell of about 72 metal atoms, made self-consistent at the one k-point (¼, ¼, ¼). Each run begins with a rough one in PBEsol, which in a charged cell gives a BRMIX warning, as it starts from neutral atoms. Every run is a single point at a structure that r²SCAN relaxed in our DFT code, in a cell that a learned potential had quenched. A defect's structure is a minimum from a search about one site. It needn't be the lowest there, nor its charge the stable one. The cell has one defect for about 100 O, and a uniform background cancels any charge. Its O are matched to the perfect film's by the least movement, which also names any vacant site, and a distance from the defect is from the nearest of that site and its H. r²SCAN and LAK are meta-GGAs, and HSE06 is a screened hybrid. A shift is a core electron's binding energy, as XPS sees it, less its element's mean in the perfect cell. An initial-state shift has no hole, and is that of the depth of r²SCAN's 1s level, for the metals too. A shift with the hole comes from the cost in total energy of taking an electron from one atom's O 1s, In 3d, Ga 2p or Zn 2p shell and out of the cell, while the valence electrons relax, without spin, and the atoms and the other core electrons are held. That cost less the 1s level's depth is set against its mean over eight O, or two atoms of that metal, drawn at random from the perfect cell, and the difference is added to the initial-state shift. A defect's cell is aligned with the perfect one on the levels of the half of the atoms that lie furthest from the defect. The atoms described are any hydroxyl's O, the nearest metal to any H on metal and, where electrons are trapped, the nearby metal or pair of metals whose spheres gain most s electrons in r²SCAN. Beside an H, those must also match the metals that hold the electrons in our DFT code. If that leaves no O or no metal, the most changed one is added, which is that within 4 Å whose 1s level the defect moves most, up or down. In, Ga and Zn count as bonded to O within 2.65, 2.35 and 2.5 Å, and to H within 2.45, 2.2 and 2.25, and H to O within 1.3.", "film's_making": "The film is modelled by 7 cubic, periodic and stoichiometric cells of 150 atoms, with no surface and no hydrogen of their own. A learned potential cooled each from a melt, at 30 K/ps from 1,900 to 700 K, at no pressure. Most compositions were cooled more slowly, but those like this one then tend to crystallise. 1 more of this film's cells was dropped for beginning to crystallise. r²SCAN relaxed the cells to zero pressure, though a cube keeps a shear stress of about 1 GPa, and aged them: it put a vacancy (neutral, and +2) or a proton at each O, or a hydride beside each metal atom, relaxed, undid that and relaxed again, and kept any form that was over 0.04 eV lower with no O–O or metal–metal bond. A wider search can still find lower ones. A sputtered or ALD film isn't made so, and its structure may differ.", "known_errors": "An initial-state shift can have the wrong sign beside a defect: in our first 450 or so defects, r²SCAN's hole added 0.4 to 1.0 eV at a hydroxyl, and took 0.3 to 1.0 eV from a metal with trapped electrons, 0.2 ± 0.1 from a hydride's metal and 0.1 ± 0.2 from an O beside a vacancy. Beside a charged defect that was alone, with no free carriers, the shifts would be roughly 0.2 eV higher for each positive charge and lower for each negative one, which can be 100% of them, and that isn't added. The few drawn atoms leave the zero of the shifts with a hole unsure by about 0.04 eV, or 8% of a shift of 0.5 eV. In five defects' cells, a cutoff of 600 eV or four k-points moved r²SCAN's shifts by at most 0.01 eV, or 2% of their mean size. Between gases, such shifts were within about 5% of those of PySCF with all electrons, though each metal had only two or three gases. No larger cell was tried, and no second code has repeated a film.", "lab_check": "Against hydroxyls' measured O 1s shifts in eight crystalline hydroxides and oxyhydroxides, r²SCAN's were 14% (0.16 eV) off on average, mostly too small, which passes our bar of 25%. LAK's and HSE06's were 12% off. In amorphous InGaZnO₄, ZnGa₂O₄ and ZnAl₂O₄, seven separations of O 1s from a metal's line, less the same in that metal's own oxide, were 92% (0.23 eV) off in r²SCAN, which misses that bar, though the sources themselves scatter by 0.1 to 0.3 eV. The shifts of metal–metal bonds in GaSe and InSe had the right sign and were 33% too small, but are too few for a test. No shift at a vacancy or a hydride was checked.", "series": "XPS shifts: single H atoms in oxygen vacancies in amorphous Ga–Zn oxide (Ga:Zn = 1:5)", "cell": {"name": "cell 2, site 108", "atoms_with_no_defect": "Ga12 Zn60 O78", "side_Å": 12.43, "film's_density_g/cm³": 5.27}, "charge": "+1", "hydrogen_is": "H on metal", "metals_about_the_vacant_site_in_the_perfect_film": "Zn4", "atoms_within_4_Å_of_the_defect_or_described_below,_by_their_numbers_in_this_cell,_xyz_in_Å": "the vacant site: -0.34 0.17 0.25; H 149: 0.00 0.00 0.00; Zn 16: -1.03 -1.30 -0.24; Zn 69: 1.50 0.18 -0.73; O 108: -1.94 -1.50 1.52; Zn 20: -0.53 -0.86 2.81; O 117: 1.21 -0.05 2.64; O 132: 1.16 0.98 -2.51; O 77: -2.18 -1.15 -1.77; O 90: 2.24 -1.59 -1.35; O 93: 2.67 1.45 0.46; O 81: -0.15 -3.06 -0.27; Zn 43: -2.82 1.92 -0.88; O 148: -1.33 2.98 -1.39; O 100: -3.82 0.50 -0.05; Zn 13: 0.04 2.51 -2.53; Zn 27: 1.91 1.67 2.58; Zn 14: 1.09 -3.28 1.23; Zn 63: -3.78 -0.93 1.20; Zn 56: 1.09 -3.18 -1.80; Zn 17: -1.12 1.58 3.78; O 146: 0.33 -2.63 2.91", "about_this_form": ["The perfect film here is a lower form of the cell, to which the search for this defect led, though the drawn atoms are the first form's.", "The film doesn't go back once this defect is undone, so its changes include a lasting rearrangement."], "atoms": [{"line": "O 1s of atom 148", "is": "the most changed O within 4 Å", "neighbours_(and_how_many_O_each_metal_has)": "Ga at 1.84 Å (4 O), Zn at 1.84 Å (3 O), Zn at 1.90 Å (4 O)", "from_the_defect_Å": 3.41, "in_the_perfect_film": "Ga at 1.82 Å (4 O), Zn at 1.92 Å (4 O), Zn at 1.93 Å (3 O)", "moved_from_there_Å": 0.23, "initial-state_shift_in_r²SCAN_eV": 0.42, "of_which_the_change_from_the_perfect_film_eV": 0.53, "shift_with_the_hole_eV": {"r²SCAN": 0.67, "LAK": 0.71, "HSE06": 0.68}}, {"line": "Zn 2p of atom 16", "is": "the nearest metal to an H on metal", "neighbours": "O at 1.92, 1.97 and 2.00 Å; H at 1.67 Å; nearest metal Zn at 2.97 Å", "from_the_defect_Å": 1.67, "in_the_perfect_film": "O at 1.91, 1.93, 1.97 and 2.05 Å; nearest metal Zn at 2.83 Å", "moved_from_there_Å": 0.3, "initial-state_shift_in_r²SCAN_eV": 0.31, "of_which_the_change_from_the_perfect_film_eV": 0.48, "shift_with_the_hole_eV": {"r²SCAN": 0.05, "LAK": 0.02, "HSE06": 0.0}}], "other_atoms_within_4_Å": {"columns": "the atom (and its neighbours), its distance from the defect in Å, its initial-state shift in r²SCAN, and the change in that from the perfect film, in eV", "rows": ["Zn 69 (3 O and 1 H, was 4 O) 1.68 0.61 0.56", "O 108 (Zn4) 2.64 0.32 0.13", "Zn 20 (4 O, was 5 O) 2.76 0.05 0.24", "O 117 (Zn3) 2.86 -0.57 0.35", "O 132 (Zn4) 2.94 0.08 0.26", "O 77 (GaZn2) 3.03 -0.09 0.01", "O 90 (Zn4) 3.06 0.20 0.06", "O 93 (GaZn3) 3.08 0.35 0.17", "O 81 (Zn4) 3.08 0.05 -0.09", "Zn 43 (4 O, was 3 O) 3.24 0.62 0.12", "O 100 (Zn4) 3.51 -0.16 -0.17", "Zn 13 (3 O, was 4 O) 3.56 0.88 0.82", "Zn 27 (4 O) 3.57 0.05 0.20", "Zn 14 (4 O) 3.67 -0.15 -0.04", "Zn 63 (4 O) 3.73 -0.26 -0.28", "Zn 56 (4 O) 3.81 -0.23 -0.09", "Zn 17 (3 O) 3.89 0.81 0.25", "O 146 (Zn5) 3.92 -0.35 0.05"]}, "initial-state_shifts_in_r²SCAN_of_the_cell's_77_O": {"mean_change_from_the_perfect_film_of_the_10_within_4_Å_eV": 0.13, "greatest_eV": {"here": 0.9, "at_the_same_sites_in_the_perfect_film": 0.82}, "number_over_+0.8_eV": {"here": 2, "at_the_same_sites_in_the_perfect_film": 1}}, "rough_addition_to_the_shifts_beside_the_defect_if_it_were_alone,_with_no_background_or_free_carriers,_as_a_point_charge_in_the_film's_calculated_static_permittivity_eV": 0.24, "mean_seconds_for_one_hole_on_16_vCPUs,_with_the_last_two_starting_from_r²SCAN's_orbitals": {"the start in PBEsol": 180, "r²SCAN": 213, "LAK": 278, "HSE06": 1712}, "run_times": ["r²SCAN ground state, with core levels and field gradients, in VASP, 2 runs (150 atoms): 549 to 847 s each on 16 vCPUs (AMD EPYC).", "single points with a core hole in r²SCAN, then LAK, then HSE06, in VASP, 2 runs (150 atoms): 2,148 to 2,621 s each on 16 vCPUs (AMD EPYC, Intel Xeon).", "LAK ground state, with core levels and field gradients, in VASP (150 atoms): 562 s on 16 vCPUs (AMD EPYC).", "HSE06 ground state, with core levels and field gradients, in VASP (150 atoms): 2,399 s on 16 vCPUs (Intel Xeon)."]}